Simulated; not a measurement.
{"formula": "Mg2GeSe4", "space_group": "Pnma", "property": "relaxed structure and ground state", "method": {"name": "PBE", "program": "VASP 6.6.1", "in_general": "The crystal is relaxed with density functional theory in VASP, a plane-wave PAW code, using PBE, a GGA functional, with spin. DFT starts from a learned potential's guess (PET-MAD or PET-OMat) where that lies near the starting structure, and from the starting structure too where the guess goes far. A few collinear magnetic orders are tried wherever a moment survives, and the relaxation keeps the starting symmetry unless such an order lowers it. All this is at 0 K, for perfectly ordered crystals, without zero-point energy, spin–orbit coupling, a Hubbard U or long-range dispersion forces. VASP gives the energies, forces and stresses, and our own optimiser moves the atoms and the cell, with the stress corrected for the finite cutoff."}, "values": {"volume_Å3_per_atom": 24.71, "density_g_per_cm3": 4.2, "formation_energy_eV_per_atom": -0.837, "band_gap_eV": 1.4, "least_direct_gap_eV": 1.52, "magnetic_order": "none"}, "structure": {"cell": {"a": 13.637, "b": 7.94, "c": 6.389}, "sites": [["Mg", "4a", 0, 0, 0], ["Mg", "4c", 0.2311, 0.25, 0.4973], ["Ge", "4c", 0.4115, 0.25, 0.911], ["Se", "4c", 0.071, 0.25, 0.7493], ["Se", "4c", 0.4068, 0.25, 0.2816], ["Se", "8d", 0.1684, 0.5157, 0.244]], "relaxed_in": "PBE", "starting_structure": "a calculated one from the Materials Project", "before_relaxation": {"space_group": "Pnma", "cell": {"a": 13.5, "b": 7.854, "c": 6.338}, "sites": [["Mg", "4a", 0, 0, 0], ["Mg", "4c", 0.2308, 0.25, 0.4973], ["Ge", "4c", 0.4114, 0.25, 0.9104], ["Se", "4c", 0.0708, 0.25, 0.7481], ["Se", "4c", 0.4071, 0.25, 0.2784], ["Se", "8d", 0.1681, 0.5156, 0.245]]}}, "notes_on_the_results": {"notes": ["Relaxed Mg₂GeSe₄: space group Pnma, 28 atoms in the primitive cell, 24.71 Å³ per atom, 4.20 g/cm³", "Neighbours: Mg1 has 6 Se (2 at 2.73, 2 at 2.74 and 2 at 2.78 Å) [MgSe₆ octahedron, angles 83 to 97°]. Mg2 has 6 Se at 2.71 to 2.80 Å [MgSe₆ octahedron, angles 82 to 98°]. Ge has 4 Se (1 at 2.37 and 3 at 2.41 Å) [GeSe₄ tetrahedron, angles 101 to 117°]. Se1 has 1 Ge at 2.41 Å and 3 Mg (1 at 2.71 and 2 at 2.73 Å). Se2 has 1 Ge at 2.37 Å and 3 Mg (2 at 2.74 and 1 at 2.76 Å). Se3 has 1 Ge at 2.41 Å and 3 Mg (1 at 2.78, 1 at 2.79 and 1 at 2.80 Å). The shortest Mg–Ge distance is 3.51 Å and Mg–Mg 3.97 Å.", "Formation energy: −0.837 eV per atom, from hcp Mg (space group P6_3/mmc), Ge (space group Fd-3m) and trigonal Se (space group P3_121).", "Magnetism: no moments survive from a start with parallel spins.", "Band gap (PBE): 1.40 eV, indirect, from Γ to a point near k = (0, 0, 0.33). The least direct gap is 1.52 eV, at Γ. Here k is in the reciprocal axes of the conventional cell."]}, "run_times": {"this_calculation": ["The learned potential PET-MAD, first guess at the structure, which DFT may not use (28 atoms): 11 s on 4 vCPUs (Intel Xeon).", "VASP, PBE single point, 2 runs (28 atoms): 93 s (8 k-points, spin-polarised, light settings) and 2.9 min (36 k-points) on 32 vCPUs (AMD EPYC).", "The learned potential PET-OMat, finite-difference Hessian to precondition DFT's relaxation (28 atoms): 13 s on 4 vCPUs (Intel Xeon).", "VASP, PBE relaxation (28 atoms, 8 k-points, 3 steps): 3.5 min on 32 vCPUs (AMD EPYC).", "VASP, PBE single point with band energies (28 atoms, 18 k-points, bands at 54 k-points): 7.4 min on 32 vCPUs (AMD EPYC).", "Together these used 8.2 vCPU-hours."]}}